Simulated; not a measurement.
{"formula": "Cu2InGaTe4", "space_group": "I-4", "property": "Seebeck coefficient against doping and temperature", "of": {"carriers": "holes"}, "method": {"name": "Boltzmann equation at a constant relaxation time, on HSE06's bands with spin–orbit coupling, as our own script fitted them to its levels and r²SCAN's", "program": "The DFT code and BoltzTraP2 26.3.1", "known_error": "In our tests on 16 doped crystals with gaps under 1 eV in r²SCAN, it missed 66 measured coefficients by 20 μV/K in the median, and nine in ten by under 70."}, "notes": ["BoltzTraP2 interpolated the bands from 194 k-points that symmetry leaves distinct, and misses further points near the edges by about 1 meV.", "Each mass is that of one parabolic band with as many holes and the same conductivity or Seebeck coefficient.", "The values without an axis are for grains of all orientations side by side.", "While one sign of carrier conducts, the coefficient depends on how the relaxation time changes with energy, and not on its length. The second set of values has scattering in proportion to the density of states, which in doped crystals missed measurements by more, nearly always falling short, and sometimes had the wrong sign.", "Doping only moves the Fermi level in the static crystal's bands, which is crude at 10²¹ per cm³. Phonon drag and polarons are left out, and whether the crystal can be so doped or so heated isn't calculated.", "The remaining notes are on the crystal's structure and ground state.", "r²SCAN+rVV10 puts Cu's and Ag's filled d levels too high, so such a compound's gap is typically 0.6 to 1.1 eV too narrow, and can close.", "With spin–orbit coupling a gap in r²SCAN+rVV10 is usually too narrow, so it needn't be nearer the real one than the gap without."], "caution": "Some of these results are doubtful; see the notes after them.", "structure": {"cell": {"a": 6.096, "c": 12.202}, "sites": [["Cu", "2a", 0, 0, 0], ["Cu", "2c", 0, 0.5, 0.25], ["In", "2b", 0, 0, 0.5], ["Ga", "2d", 0, 0.5, 0.75], ["Te", "8g", 0.2273, 0.2377, 0.1299]], "relaxed_in": "r²SCAN+rVV10", "starting_structure": "a calculated one from the Materials Project"}, "values": {"net_doping_per_cm3": [1e+18, 1e+19, 1e+20, 1e+21], "seebeck_coefficient_microvolt_per_K": {"300 K": [427, 238, 88, 28], "600 K": [530, 334, 158, 57], "900 K": [586, 396, 211, 84]}, "seebeck_coefficient_with_scattering_by_density_of_states_microvolt_per_K": {"300 K": [340, 168, 49, 7], "600 K": [456, 263, 100, 17], "900 K": [465, 321, 142, 28]}, "seebeck_coefficient_by_axis_microvolt_per_K": {"a": {"300 K": [426, 238, 88, 29], "600 K": [530, 334, 158, 57], "900 K": [586, 397, 212, 84]}, "c": {"300 K": [428, 237, 87, 28], "600 K": [529, 333, 157, 57], "900 K": [587, 396, 211, 85]}}, "conductivity_over_relaxation_time_1e18_per_ohm_m_s": {"300 K": [0.068, 0.67, 6.1, 47], "600 K": [0.062, 0.61, 5.8, 46], "900 K": [0.058, 0.57, 5.5, 45]}, "conductivity_over_relaxation_time_by_axis_1e18_per_ohm_m_s": {"a": {"300 K": [0.068, 0.67, 6.2, 47], "600 K": [0.062, 0.62, 5.8, 47], "900 K": [0.058, 0.58, 5.5, 46]}, "c": {"300 K": [0.067, 0.66, 6.0, 46], "600 K": [0.061, 0.61, 5.7, 45], "900 K": [0.057, 0.56, 5.4, 44]}}, "undoped_seebeck_coefficient_microvolt_per_K": {"600 K": -460, "900 K": -248}, "undoped_seebeck_coefficient_with_scattering_by_density_of_states_microvolt_per_K": {"600 K": -819, "900 K": -527}, "undoped_seebeck_coefficient_by_axis_microvolt_per_K": {"a": {"600 K": -484, "900 K": -280}, "c": {"600 K": -406, "900 K": -171}}, "undoped_conductivity_over_relaxation_time_1e18_per_ohm_m_s": {"600 K": 0.00016, "900 K": 0.0081}, "undoped_conductivity_over_relaxation_time_by_axis_1e18_per_ohm_m_s": {"a": {"600 K": 0.00017, "900 K": 0.0086}, "c": {"600 K": 0.00015, "900 K": 0.0071}}, "undoped_carriers_of_each_sign_per_cm3": {"600 K": 630000000000000.0, "900 K": 4.5e+16}, "fermi_level_below_the_valence_band_top_eV": {"300 K": [-0.05, 0.01, 0.12, 0.44], "600 K": [-0.18, -0.05, 0.1, 0.43], "900 K": [-0.32, -0.14, 0.06, 0.41]}, "conductivity_mass_in_electron_masses": {"300 K": [0.42, 0.42, 0.46, 0.6], "600 K": [0.46, 0.46, 0.49, 0.61], "900 K": [0.49, 0.49, 0.51, 0.63]}, "seebeck_mass_in_electron_masses": {"300 K": [0.59, 0.61, 0.67, 0.95], "600 K": [0.66, 0.67, 0.71, 0.96], "900 K": [0.72, 0.73, 0.76, 0.98]}, "highest_power_factor_over_relaxation_time_1e10_W_per_m_K2_s": {"300 K": 5.0, "600 K": 15, "900 K": 32}, "doping_at_that_power_factor_per_cm3": {"300 K": 5e+19, "600 K": 4e+20, "900 K": 8e+20}, "seebeck_coefficient_at_that_power_factor_microvolt_per_K": {"300 K": 127, "600 K": 85, "900 K": 91}, "with_a_coefficient_of_at_least_100_microvolt_per_K": {"highest_power_factor_over_relaxation_time_1e10_W_per_m_K2_s": {"600 K": 15, "900 K": 32}, "doping_at_that_power_factor_per_cm3": {"600 K": 3e+20, "900 K": 7e+20}, "seebeck_coefficient_at_that_power_factor_microvolt_per_K": {"600 K": 101, "900 K": 101}}, "gap_of_these_bands_eV": 1.0}, "ground_state": {"method": "r²SCAN+rVV10", "program": "dft", "energy_above_hull_meV_per_atom": 4, "magnetic_order": "none"}, "notes_on_the_results": {"notes": ["The bands are r²SCAN's, corrected by a fit to HSE06's own levels at 35 k-points. Near the edges the fit misses a point that is left out of it by about 5 meV, on average.", "The bands have a gap of 1.00 eV, against a gap of 0.47 eV in r²SCAN with spin–orbit coupling. HSE06 was made self-consistent on a thin k-mesh, which can widen a narrow gap by about 0.05 eV.", "Within 0.3 eV of their top, the valence bands have maxima at Γ (one valley) and at Γ (one valley, 0.03 eV lower).", "The undoped values hang on the gap, and the coefficient above all on the assumption that electrons and holes have the same relaxation time. At 600 and 900 K they hold only for a perfect crystal, since a real one's defects can outnumber so few carriers. At 600 K the coefficient can be tens of μV/K off, since the sums count no state over 18 kT from the Fermi level. At 300 K the gap is too wide for the sums to give them.", "The highest power factor is sought among the dopings of 10¹⁷ to 10²¹ per cm³ that give the coefficient the carriers' own sign, and leave the Fermi level within 0.5 eV of the gap. At 600 and 900 K its coefficient is under 100 μV/K in size, so the carriers' own conduction of heat would leave a poor thermoelectric."]}, "run_times": {"this_property": ["r²SCAN single point, 2 runs (8 atoms): 5 s (4×4×4 k-mesh) and 12 s (200 k-points) on 4 vCPUs (AMD EPYC 9R45).", "r²SCAN single point with band energies, 2 runs (8 atoms, 5×5×5 k-mesh): 9 s (bands at 3 k-points) and 25 s (bands at 97 k-points) on 4 vCPUs (Intel Xeon 6975P-C).", "r²SCAN+SOC single point with band energies, 7 runs (8 atoms, 75 k-points): from 10 s (bands at 5 k-points) to 40 s (bands at 112 k-points) on 16 vCPUs (AMD EPYC), summing to 2.3 min.", "Gaussian-process model of a hybrid's correction to the bands, 3 runs: 2 s each on 4 vCPUs (AMD EPYC), summing to 6 s.", "HSE06+SOC single point with band energies, 2 runs (8 atoms, 16 k-points, light settings): 2.2 min (bands at 12 k-points) and 2.3 min (bands at 18 k-points) on 16 vCPUs (AMD EPYC).", "BoltzTraP2, band interpolation and Boltzmann transport (8 atoms, 14 bands, 194 irreducible k-points): 10 s on 4 vCPUs (AMD EPYC).", "BoltzTraP2, band interpolation and search for valleys (8 atoms, 14 bands, 194 irreducible k-points): 8 s on 4 vCPUs (AMD EPYC).", "Together these used 1.9 vCPU-hours."]}}